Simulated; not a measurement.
{"formula": "Ag3Sc3AlSe8", "space_group": "R-3m", "property": "electric field gradients and quadrupole couplings", "method": {"name": "r²SCAN", "program": "dft", "known_error": "In our tests on 74 crystals, 83 quadrupole couplings of various elements lay typically 10% from the measured ones, and within 25% four times in five, though small ones can be far off."}, "notes": ["The gradients are for atoms at rest. Vzz is the tensor's principal value of largest size. A coupling is the size of eQVzz/h, for the isotope's tabulated quadrupole moment Q (Stone, IAEA, INDC(NDS)-0833, 2021). A site's number counts its element's sites in the structure's order."], "caution": "Some of these results are doubtful; see the notes after them.", "values": {"sites": {"Ag": {"Vzz_1e21_V_per_m2": -1.81, "asymmetry": 0.48}, "Sc": {"Vzz_1e21_V_per_m2": 1.03, "asymmetry": 0.34, "isotope": "45Sc", "quadrupole_coupling_size_MHz": 5.48, "highest_NQR_line_MHz": 1.16}, "Al": {"Vzz_1e21_V_per_m2": -0.49, "asymmetry": 0.0, "Vzz_axis": "along c", "isotope": "27Al", "quadrupole_coupling_size_MHz": 1.73, "highest_NQR_line_MHz": 0.519}, "Se1": {"Vzz_1e21_V_per_m2": 2.56, "asymmetry": 0.0}, "Se2": {"Vzz_1e21_V_per_m2": 3.0, "asymmetry": 0.31}}}, "structure": {"cell": {"a": 7.752, "c": 19.571}, "sites": [["Ag", "9d", 0.5, 0, 0.5], ["Sc", "9e", 0.5, 0, 0], ["Al", "3a", 0, 0, 0], ["Se", "6c", 0, 0, 0.2578], ["Se", "18h", 0.1586, 0.8414, 0.0755]], "relaxed_in": "r²SCAN", "starting_structure": "a calculated one from the Alexandria database"}, "ground_state": {"method": "r²SCAN", "program": "dft", "energy_above_hull_meV_per_atom": 86, "magnetic_order": "none"}, "notes_on_the_results": {"notes": ["By Löwdin's projections, Al's p orbital along the axis of Vzz holds 0.60 electrons, and the two across it 0.59 each on average. These counts move charge from anions to cations, so they compare only between sites with like neighbours, and to about 0.03 electron. In our tests an imbalance of under 0.2 electron followed the gradient poorly.", "At Ag, Sc, Se1 and Se2, a coarser mesh of k-points may change the gradient by up to a quarter, or by 0.04 × 10²¹ V/m² where it is small.", "The remaining notes are on the crystal's structure and ground state.", "The ground state's Fermi level lies about 0.3 eV below a gap of about 1.1 eV, with 1 hole between them for every 15 atoms."]}, "run_times": {"this_property": ["r²SCAN single point with electric field gradients, 2 runs (15 atoms): 13 s (320 k-points) and 23 s (8×8×8 k-mesh) on 16 vCPUs (Intel Xeon).", "r²SCAN single point (15 atoms, 320 k-points): 9 s on 16 vCPUs (AMD EPYC).", "Together these used 12 vCPU-minutes."]}}